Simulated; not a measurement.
{"formula": "Ba3SnO4", "space_group": "Pmn2_1", "property": "Seebeck coefficient against doping and temperature", "of": {"carriers": "electrons"}, "method": {"name": "Boltzmann equation at a constant relaxation time, on r²SCAN's bands with spin–orbit coupling", "program": "The DFT code and BoltzTraP2 26.3.1", "known_error": "In our only tests with gaps over 1 eV in r²SCAN, on three oxides and TiCoSb, whose gaps reach 2.2 eV, it fell short of all 14 measured coefficients, typically by a third. Our checks add no k-points between the lines that a note describes, so a value can occasionally be off by several times what they show, above all where many bands cross near an edge, as in a supercell."}, "notes": ["Each mass is that of one parabolic band with as many electrons and the same conductivity or Seebeck coefficient.", "The values without an axis are for grains of all orientations side by side.", "While one sign of carrier conducts, the coefficient depends on how the relaxation time changes with energy, and not on its length. The second set of values has scattering in proportion to the density of states, which in doped crystals missed measurements by more, nearly always falling short, and sometimes had the wrong sign.", "Doping only moves the Fermi level in the static crystal's bands, which is crude at 10²¹ per cm³. Phonon drag and polarons are left out, and whether the crystal can be so doped or so heated isn't calculated.", "The remaining notes are on the crystal's structure and ground state.", "The gap in r²SCAN is typically 20 to 30% too narrow, by our tests."], "caution": "The crystal's structure or ground state is in some doubt; see the notes after the results.", "values": {"net_doping_per_cm3": [1e+18, 1e+19, 1e+20, 1e+21], "seebeck_coefficient_microvolt_per_K": {"300 K": [-541, -345, -173, -62], "600 K": [-661, -464, -273, -112], "900 K": [-721, -523, -327, -147]}, "seebeck_coefficient_with_scattering_by_density_of_states_microvolt_per_K": {"300 K": [-475, -279, -102, -38], "600 K": [-576, -379, -193, -67], "900 K": [-641, -443, -251, -92]}, "seebeck_coefficient_by_axis_microvolt_per_K": {"a": {"300 K": [-522, -326, -146, -43], "600 K": [-620, -422, -232, -79], "900 K": [-674, -476, -281, -105]}, "b": {"300 K": [-558, -363, -194, -69], "600 K": [-686, -488, -295, -122], "900 K": [-740, -542, -345, -158]}, "c": {"300 K": [-548, -353, -184, -66], "600 K": [-674, -477, -286, -118], "900 K": [-733, -535, -339, -155]}}, "conductivity_over_relaxation_time_1e18_per_ohm_m_s": {"300 K": [0.024, 0.24, 2.4, 25], "600 K": [0.024, 0.24, 2.4, 24], "900 K": [0.023, 0.23, 2.3, 22]}, "conductivity_over_relaxation_time_by_axis_1e18_per_ohm_m_s": {"a": {"300 K": [0.029, 0.28, 2.7, 16], "600 K": [0.023, 0.22, 2.1, 14], "900 K": [0.018, 0.18, 1.7, 13]}, "b": {"300 K": [0.02, 0.2, 2.2, 29], "600 K": [0.024, 0.24, 2.5, 28], "900 K": [0.026, 0.26, 2.6, 27]}, "c": {"300 K": [0.023, 0.23, 2.4, 29], "600 K": [0.026, 0.26, 2.6, 28], "900 K": [0.027, 0.27, 2.7, 27]}}, "fermi_level_above_the_conduction_band_bottom_eV": {"300 K": [-0.09, -0.03, 0.05, 0.21], "600 K": [-0.25, -0.13, 0.0, 0.19], "900 K": [-0.43, -0.25, -0.07, 0.17]}, "conductivity_mass_in_electron_masses": {"300 K": [1.2, 1.2, 1.2, 1.1], "600 K": [1.2, 1.2, 1.2, 1.2], "900 K": [1.2, 1.2, 1.2, 1.3]}, "seebeck_mass_in_electron_masses": {"300 K": [1.4, 1.5, 1.6, 2.1], "600 K": [1.8, 1.8, 1.9, 2.1], "900 K": [1.9, 1.9, 2.0, 2.0]}, "highest_power_factor_over_relaxation_time_1e10_W_per_m_K2_s": {"300 K": 11, "600 K": 30, "900 K": 48}, "doping_at_that_power_factor_per_cm3": {"300 K": 5e+20, "600 K": 7e+20, "900 K": 9e+20}, "seebeck_coefficient_at_that_power_factor_microvolt_per_K": {"300 K": -94, "600 K": -134, "900 K": -155}, "with_a_coefficient_of_at_least_100_microvolt_per_K": {"highest_power_factor_over_relaxation_time_1e10_W_per_m_K2_s": {"300 K": 11}, "doping_at_that_power_factor_per_cm3": {"300 K": 4e+20}, "seebeck_coefficient_at_that_power_factor_microvolt_per_K": {"300 K": -101}}, "gap_of_these_bands_eV": 2.31}, "structure": {"cell": {"a": 10.451, "b": 5.561, "c": 5.574}, "sites": [["Ba", "2a", 0, 0.2431, 0], ["Ba", "4b", 0.2506, 0.7486, 0.0081], ["Sn", "2a", 0, 0.7514, 0.5087], ["O", "2a", 0, 0.1163, 0.4806], ["O", "2a", 0, 0.7357, 0.8742], ["O", "4b", 0.2491, 0.2394, 0.022]], "relaxed_in": "r²SCAN", "starting_structure": "a calculated one from the Alexandria database"}, "ground_state": {"method": "r²SCAN", "program": "dft", "energy_above_hull_meV_per_atom": 74, "magnetic_order": "none"}, "notes_on_the_results": {"notes": ["The bands have a gap of 2.31 eV, against a gap of 2.30 eV without spin–orbit coupling.", "Within 0.3 eV of their bottom, the conduction bands have minima at Γ (one valley), at Γ (one valley, 0.09 eV higher), at Γ (one valley, 0.11 eV higher) and at a point near k = (0.28, 0, 0) (2 valleys, 0.25 eV higher). Here k is in the reciprocal axes of the conventional cell. Valleys with a barrier of under 15 meV between them count as one. Where two bands cross, the interpolation can make the crossing look like a valley.", "The sums count the calculated bands' states within 1.2 eV of the band edges, with BoltzTraP2's limit on the Fermi function's argument (fd._FD_XMAX) set to 60. For the second set, our script finds the mean squared velocity at each energy in bins of 0.005 meV, on up to eight randomly shifted k-meshes.", "BoltzTraP2 interpolated the bands from 384 k-points that symmetry leaves distinct, and misses further points near the edges by about 1 meV. The crystal's lattice planes lie up to 10.5 Å apart, so each k-point near a band edge was put on a line of 12 across the zone, at right angles to those planes. As a check, the sums were repeated with lines of half as many, and with a Fourier series that is smoother from one line to the next, each time with other random shifts. That changes the given tables of Seebeck coefficients and conductivities by 4% or less, with a coefficient's size taken as at least 86 μV/K and at most 500.", "The highest power factor is sought among the dopings of 10¹⁷ to 10²¹ per cm³ that give the coefficient the carriers' own sign, and leave the Fermi level within 0.5 eV of the gap. At 300 K its coefficient is under 100 μV/K in size, so the carriers' own conduction of heat would leave a poor thermoelectric.", "The remaining notes are on the crystal's structure and ground state.", "The crystal's relaxation moved far from the starting structure."]}, "run_times": {"this_property": ["r²SCAN+SOC single point with band energies, 3 runs (16 atoms, 36 k-points): from 13 s (bands at 4 k-points) to 76 s (bands at 133 k-points) on 16 vCPUs (AMD EPYC), summing to 2.0 min.", "r²SCAN+SOC single point with band energies, 2 runs (16 atoms, 36 k-points): 4.5 min (bands at 129 k-points) and 4.6 min (bands at 128 k-points) on 16 vCPUs (Intel Xeon).", "BoltzTraP2, band interpolation and Boltzmann transport, 3 runs (16 atoms, 20 bands): from 19 s to 26 s (both of those: 384 irreducible k-points) on 4 vCPUs (AMD EPYC), summing to 68 s.", "BoltzTraP2, band interpolation and search for valleys (16 atoms, 20 bands, 133 irreducible k-points): 2 s on 4 vCPUs (Intel Xeon).", "Together these used 3.0 vCPU-hours."]}}